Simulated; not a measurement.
{"formula": "Sc6Rh5Si", "space_group": "Cmmm", "property": "optical response and colour of a metal", "method": {"name": "r²SCAN", "program": "dft", "known_error": "In our tests on 21 metals, its reflectance near 633 nm missed the measured one by 4 percentage points in the median, but by 19 to 28 in copper, TiN and AuAl₂, and in an earlier test by 38 in VN."}, "notes": ["The spectrum is that of independent particles, without local fields or spin–orbit coupling. The free electrons' damping isn't calculated, but taken as 0.1 eV. The transitions between bands are smeared by 0.1 eV, and their lifetimes, which would smooth peaks and dips, are left out.", "A reflectance is a flat surface's at normal incidence, and the colour is that of its mirror reflection in daylight. They and ε are means over polarisations. The film is free-standing and has that mean ε, and the sunlight is AM1.5G. The sphere is far smaller than the wavelength, and a value for a range is a mean over photon energy. The dip is the lowest clear local minimum from 390 to 750 nm, and its place is only rough.", "The lowest plasmon is taken as the first energy at which ε₁ rises through zero with an ε₂ under 2, or under 5 if that zero is sharp. The strongest peak of energy loss can lie far higher. Over 8 eV ε₁ often grazes zero, so the plasmon can be many eV wide, and another zero could have counted. Its energy hasn't been tested against measurement."], "values": {"unscreened_plasma_energy_of_free_electrons_eV": 3.8, "least_unscreened_plasma_energy_over_polarisations_eV": 3.6, "polarisation_of_plasmon_and_onset": "none, as they are those of the mean ε", "lowest_plasmon_eV": 12.65, "interband_onset_eV": null, "reflectance_percent": {"450 nm": 31, "550 nm": 38, "633 nm": 53, "650 nm": 56}, "permittivity_at_633_nm": {"ε1": -4.2, "ε2": 8.4}, "dip_in_reflectance": {"wavelength_nm": 480, "reflectance_percent": 30}, "interband_ε2": {"0.5 eV": 98, "0.75 eV": 68, "1 eV": 44, "1.25 eV": 26, "1.5 eV": 15, "2 eV": 8.0, "3 eV": 8.6, "5 eV": 13}, "plasmonic_quality_−ε1/ε2_at_633_nm": 0.51, "colour_CIELAB": {"L*": 69, "a*": 10, "b*": 12, "C*": 15}, "sunlight_absorbed_by_an_opaque_piece_percent": 41, "daylight_through_a_10_nm_film_percent": 49, "width_of_hyperbolic_range_eV": 0.0, "absorption_of_a_small_sphere_in_water_um2_per_um3": {"400 to 700 nm": 21, "700 to 1350 nm": 5.3}, "mean_interband_ε2_from_800_to_2500_nm": 46}, "structure": {"cell": {"a": 4.536, "b": 13.67, "c": 6.5}, "sites": [["Sc", "4k", 0, 0, 0.2453], ["Sc", "8n", 0, 0.3318, 0.2486], ["Rh", "2b", 0.5, 0, 0], ["Rh", "4i", 0, 0.167, 0], ["Rh", "4j", 0, 0.1654, 0.5], ["Si", "2c", 0.5, 0, 0.5]], "relaxed_in": "r²SCAN", "starting_structure": "a calculated one from the Alexandria database"}, "ground_state": {"method": "r²SCAN", "program": "dft", "energy_above_hull_meV_per_atom": 82, "magnetic_order": "none"}, "notes_on_the_results": {"notes": ["The free electrons' plasma energy is 3.80 eV (3.8 along a, 4.0 along b and 3.6 along c). The mean ε₁ first rises through zero at 2.28 eV, but with an ε₂ of 7.4 that is too damped to count as a plasmon. The lowest zero that is sharp, or has little loss, is the plasmon at 12.65 eV.", "Up to 8 eV, the mean ε₂ of the transitions between bands has a local peak of 19 at 4.4 eV. It is already over 1 at 0.3 eV, the lowest energy that is looked at, so no onset is given. A clear window, in which it stays under 1 just above the plasmon, is looked for only where the plasmon lies under 5 eV.", "At 633 nm, depending on the polarisation, it reflects 51% along a, 49% along b and 57% along c, a contrast of 8 points.", "Between 0.5 and 5 eV, a small sphere of it in water absorbs with its most prominent peak at 2.13 eV, where its cross-section for each volume is 28 μm² per μm³ and ε is −1.2 + 7.1i for the polarisation that absorbs most. By 5 eV that cross-section has risen further, to 42. The sphere's plasmon needs ε₁ near −3.5 and a small ε₂.", "From 2.24 eV to 2.34 eV, ε₁ is negative for one polarisation and positive for another. But to count as hyperbolic it has to be larger in size than ε₂ in both, and no such range is 0.05 eV wide. Within that stretch it comes nearest at 2.29 eV, where ε is 0.63 + 6.8i along a, 0.40 + 7.8i along b and −0.61 + 7.3i along c."]}, "run_times": {"this_property": ["r²SCAN single point with independent-particle optics (12 atoms, 320 k-points, 80-point k-mesh for the optics, 194 bands, k·p interpolation between the k-points): 3.4 min on 4 vCPUs (Intel Xeon)."]}}